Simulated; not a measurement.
{"formula": "La6Rh3Sn", "space_group": "P2_1/m", "property": "orbital make-up of the electronic states", "method": {"name": "r²SCAN, with Löwdin's projections of the states", "program": "our DFT code", "known_error": "In our tests on 61 crystals, our DFT code and VASP agreed within 0.05 eV on a centre and 1 point on a share nine times in ten, but another choice of orbitals often changes a share by 10 to 60% of itself, and typically moves a centre by 0.1 eV, or by 0.3 for an early metal's d and 0.7 for a metal's p."}, "notes": ["Our DFT code projects the states on free atoms' orbitals, made orthogonal by Löwdin's method, and our own script averages over energy, so counts and shares are approximate.", "A shell's centre is the mean energy of the middle 80% of its filled states, over all its element's atoms, and its marks are the means around their 10% and 90% points. Its count includes its share of the bonds, so a formally empty shell has one too.", "Energies are from the Fermi level, and states are counted down to −12 eV, or −17 for La 5d, Sn 5s and Sn 5p. A shell may have gaps between its marks, so its centre is a mean and needn't be a level. Weight in a distant band can pull a mark far out, and the centre too.", "Densities of states are of both spins, and are converged to about 5%, except beside narrow peaks and in dips. Those at the Fermi level are averaged over about 0.1 eV, so beside a steep edge they take in its tail.", "The rest of the states lies in shells that aren't named, such as most elements' outer s, or in no orbital, as between the atoms. Most metals' empty p shells aren't projected on, so their neighbours' counts and shares take in part of that weight.", "The d shell of La is wide enough to take in part of the neighbours' states, so its weight in the filled states and at the Fermi level can be too high.", "The f shell of La is empty in the free atom, so its count is mixed in from other states, and its weight in the filled states and at the Fermi level depends much on the projection.", "These states are calculated without spin–orbit coupling, which would split Sn 5p."], "structure": {"cell": {"a": 11.887, "b": 4.328, "c": 12.419, "beta": 107.91}, "sites": [["La", "2e", 0.0333, 0.25, 0.3952], ["La", "2e", 0.1055, 0.25, 0.9436], ["La", "2e", 0.3631, 0.25, 0.5384], ["La", "2e", 0.5806, 0.25, 0.9117], ["La", "2e", 0.7108, 0.25, 0.2338], ["La", "2e", 0.7847, 0.25, 0.7413], ["Rh", "2e", 0.0423, 0.25, 0.1637], ["Rh", "2e", 0.3427, 0.25, 0.914], ["Rh", "2e", 0.8202, 0.25, 0.5064], ["Sn", "2e", 0.4478, 0.25, 0.3035]], "relaxed_in": "r²SCAN", "starting_structure": "a calculated one from the Alexandria database"}, "values": {"filled_shells": {"La 5d": {"electrons_per_atom": 2.0, "centre_eV": -1.92, "lower_mark_eV": -3.4, "upper_mark_eV": -0.3}, "La 4f": {"electrons_per_atom": 0.2, "centre_eV": -1.99, "lower_mark_eV": -3.0, "upper_mark_eV": -0.3}, "Rh 4d": {"electrons_per_atom": 8.3, "centre_eV": -2.66, "lower_mark_eV": -3.2, "upper_mark_eV": -2.1}, "Sn 5s": {"electrons_per_atom": 1.4, "centre_eV": -6.92, "lower_mark_eV": -7.2, "upper_mark_eV": -5.8}, "Sn 5p": {"electrons_per_atom": 2.9, "centre_eV": -1.47, "lower_mark_eV": -2.7, "upper_mark_eV": -0.5}}, "states_at_the_fermi_level_per_eV_per_atom": 0.74, "mean_states_per_eV_per_atom_in_ranges_from_the_fermi_level": {"−1.5 to 0 eV": 0.6, "−0.3 to 0 eV": 0.56, "0 to 0.3 eV": 0.76, "0 to 1.5 eV": 1.23}, "shares_at_the_fermi_level_percent": {"La 5d": 66, "La 4f": 6, "Sn 5p": 5, "Rh 4d": 5, "the rest": 18}, "states_at_the_fermi_level_per_eV_per_atom_of_its_element": {"La 5d": 0.82, "La 4f": 0.073, "Rh 4d": 0.11, "Sn 5s": 0.014, "Sn 5p": 0.36}}, "ground_state": {"method": "r²SCAN", "program": "our DFT code", "energy_above_hull_meV_per_atom": 48, "magnetic_order": "none"}, "notes_on_the_results": {"notes": ["Within 1.5 eV of the Fermi level the density of states, per eV and atom and averaged over about 0.1 eV, is highest (1.65) at +1.25 eV. Within 1.5 eV of the Fermi level it is lowest (0.34) at −0.95 eV."]}, "run_times": {"this_property": ["Our DFT code, r²SCAN single point with density of states (20 atoms, 96 k-points, 540-point k-mesh for the density of states): 5.8 min on 16 vCPUs (Intel Xeon)."]}}